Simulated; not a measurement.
{"material": "amorphous SiO₂/largely crystalline HfO₂ with an oxide layer of 50% Ba and 50% Y", "family": "dipole layers between amorphous silica and largely crystalline hafnia", "design": {"dopant": "Y", "codopant": "Ba", "share": 50}, "added_cations_1e14_per_cm2": {"Ba": 3.63, "Y": 3.63}, "method": "Learned potentials made this structure. NEP89 quenched the two films, and PET-MAD relaxed them, and then, with every mass set to 25 u, melted the middle of the stack at 5000 K, held it at 3200 K for 4.5 ps, cooled it to 1400 K in 9 ps and then to 100 K, and relaxed it. r²SCAN at 500 eV (PAW, Γ point, dipole correction) then relaxed it for up to 12 steps, towards 0.12 eV/Å. Atoms tagged 0 stayed where the potentials put them, and those tagged 2 moved as one body. The undoped stacks' and crystalline oxides' values were calculated beforehand in the DFT code, with the same PAW files. A threshold shift is the vacuum step of a blank, which is the same stack with a layer of HfO₂, less this stack's.", "check_against_measurements": "This method missed its check: for six elements, differences between mean shifts were 0.32 V off, where 0.25 was allowed and predicting no change gives 0.44. That supports a large change's direction, and not its size. The other quantities are unchecked. No measured shift was compared for Ba. Measured with Y alone, in other stacks: −0.14 V for 0.1 nm of its oxide, and −0.22 V for 0.7 nm (Zheng et al., IEEE Transactions on Electron Devices, 2022).", "limits": "There is no silicon channel, gate metal or fixed charge, and the layer was put at the interface by hand. The potentials have no explicit long-range electrostatics. PET-MAD's energies favour large dipoles more than r²SCAN's do, so it probably exaggerates differences between layers. The slab's free faces can set its gap. The melt's height is fixed by an assumed volume for each oxide, which the added thickness mostly repeats.", "note": "This is one small glass. Its step scatters from glass to glass by 0.6 to 1.2 V, depending on the layer, so only the mean of many is a prediction. A state's shares are as the DFT code divides it among the atoms, and another division would give other shares.", "zero_of_the_shifts": "The blank only adds HfO₂ to HfO₂, which should shift nothing, yet its vacuum step lies 0.26 ± 0.05 V from that of the stack with no layer, for an unknown cause. So the zero of these shifts is unsure by about that much, and those from the blank were mostly more negative than the measured ones.", "threshold_shift_of_all_cells_V": {"mean": -1.091, "standard_error": 0.063, "cells": 128, "mean_from_the_stack_with_no_layer": -0.827}, "r2SCAN": {"vacuum_step_hafnia_less_silica_eV": -0.738, "slab_gap_eV": 4.087, "highest_filled_state_shares": {"O": 0.92, "Si": 0.02, "Hf": 0.01, "Y": 0.01, "Ba": 0.04}, "lowest_empty_state_shares": {"O": 0.42, "Si": 0.01, "Hf": 0.52, "Y": 0.02, "Ba": 0.03}, "threshold_shift_V": -0.23, "largest_force_left_eV_per_angstrom": 0.681, "dopants": {"Ba": {"effective_coordination_number": 5.79, "oxygen_bond_angstrom": 2.725, "share_of_its_oxygens_on_Si": 0.43, "share_of_its_oxygens_on_Hf": 0.67}, "Y": {"effective_coordination_number": 5.37, "oxygen_bond_angstrom": 2.255, "share_of_its_oxygens_on_Si": 0.41, "share_of_its_oxygens_on_Hf": 0.59}}, "Si_O_Si_bridges": 43, "oxygens_on_one_Si": 10, "O_O_bonds": 0}, "structure_from_the_learned_potentials": {"cell_angstrom": [10.5, 10.5, 30.0], "elements": "O O O Si O O Si O O Si Si Si O O Si Si O Si O Si O Si Si Si O O Si O Si O O O Si Si O O Si O O Si O O Si O O O O O O O O O O Si O Si Si O O Si O O O O O O O O Si O O O O Hf Hf O O O O O O O O Hf Hf O O Hf O O O Hf O O O O Hf Hf O O O O Hf O Hf O O O Hf O Hf Hf O O O O O Hf Hf Hf O O O Hf Hf O O Hf O Hf O O O Hf O Hf O O O O Hf O Hf O Y Ba O Ba O O O O Ba O Ba Y O O O Y Y O", "tags": "011011110011110001000010000011011101011110111101000011001110011110001010212112212221211212111111112222111222212212111221122122111222221121122211111111111111111111", "positions_angstrom": [[9.99, 1.163, 5.665], [6.555, 1.386, 10.914], [6.209, 7.04, 12.888], [6.334, 0.602, 7.455], [10.014, 8.185, 9.631], [7.736, 5.097, 12.739], [8.483, 3.808, 12.096], [0.303, 9.001, 11.805], [8.33, 4.993, 8.158], [7.31, 4.896, 9.422], [0.006, 1.607, 9.523], [4.168, 8.863, 10.021], [8.23, 9.697, 10.993], [0.631, 2.675, 10.533], [10.016, 8.405, 8.046], [2.273, 7.023, 7.275], [2.165, 5.665, 6.377], [7.379, 6.465, 11.96], [5.89, 4.426, 8.742], [10.462, 2.546, 6.454], [2.137, 4.033, 8.447], [7.879, 7.685, 6.232], [3.728, 3.713, 11.805], [8.198, 4.75, 6.541], [9.816, 9.944, 7.545], [5.176, 10.099, 6.903], [4.969, 8.501, 7.125], [7.59, 0.715, 6.437], [9.369, 8.07, 16.912], [7.025, 6.202, 10.372], [8.616, 7.689, 7.67], [4.033, 2.321, 10.993], [0.87, 3.91, 11.489], [9.402, 8.577, 11.072], [2.608, 6.528, 8.8], [8.057, 3.884, 10.499], [9.007, 10.452, 6.22], [2.18, 3.672, 12.424], [3.694, 4.776, 10.554], [7.689, 0.503, 10.185], [2.305, 10.457, 12.252], [3.49, 7.952, 6.681], [4.612, 7.409, 12.819], [8.757, 7.371, 11.946], [8.964, 1.406, 9.901], [5.065, 0.649, 12.758], [8.546, 9.016, 5.468], [10.072, 4.195, 12.384], [6.987, 0.029, 8.82], [0.841, 7.789, 7.325], [8.214, 6.169, 5.698], [1.482, 3.083, 6.094], [4.646, 8.217, 11.398], [4.978, 1.033, 11.187], [6.249, 7.796, 6.387], [5.566, 3.624, 7.343], [2.446, 5.152, 9.599], [3.464, 6.323, 12.855], [0.845, 0.266, 9.867], [2.477, 4.132, 6.862], [10.492, 2.224, 8.037], [8.114, 2.498, 12.914], [4.551, 10.439, 10.091], [2.522, 8.87, 10.08], [4.756, 3.769, 13.03], [5.664, 2.043, 7.655], [4.088, 3.887, 6.714], [4.992, 8.235, 8.714], [1.544, 9.82, 11.006], [6.736, 4.058, 6.294], [1.151, 5.241, 10.592], [9.41, 3.754, 6.111], [3.634, 0.553, 22.518], [9.283, 0.476, 20.325], [2.222, 5.809, 23.003], [2.529, 3.825, 18.679], [5.329, 2.3, 17.625], [8.842, 2.311, 24.482], [8.844, 9.307, 24.484], [2.351, 5.829, 20.898], [1.106, 0.56, 22.717], [6.358, 4.061, 22.718], [0.784, 9.31, 24.529], [7.693, 4.902, 16.696], [10.138, 0.559, 24.11], [5.89, 5.98, 17.309], [5.565, 9.422, 17.129], [2.222, 9.309, 23.003], [7.289, 4.175, 18.892], [8.843, 5.811, 24.485], [10.214, 7.836, 18.363], [8.899, 4.122, 20.401], [7.741, 2.322, 20.911], [8.257, 9.233, 17.112], [7.6, 5.79, 20.938], [5.395, 0.269, 19.375], [6.363, 6.134, 19.304], [6.421, 2.199, 19.271], [8.886, 7.554, 22.525], [3.592, 9.307, 24.476], [8.886, 0.555, 22.526], [0.784, 2.31, 24.53], [4.413, 0.518, 17.15], [2.861, 9.335, 20.799], [3.542, 7.45, 20.282], [6.358, 0.562, 22.717], [3.633, 4.057, 22.52], [1.105, 4.059, 22.715], [4.886, 7.559, 24.104], [2.814, 7.655, 18.439], [7.474, 9.31, 23.01], [2.22, 2.31, 23.002], [7.794, 9.423, 20.699], [6.032, 2.31, 24.531], [4.692, 5.552, 20.144], [0.138, 8.662, 16.058], [2.345, 2.189, 20.836], [4.885, 0.558, 24.103], [10.138, 4.059, 24.109], [1.305, 2.12, 18.713], [1.146, 2.315, 16.828], [1.107, 7.559, 22.716], [6.359, 7.561, 22.719], [3.394, 4.072, 20.427], [4.886, 4.059, 24.104], [6.032, 5.809, 24.532], [5.391, 7.964, 19.592], [6.89, 9.332, 18.715], [10.341, 9.28, 20.647], [7.472, 2.311, 23.009], [3.591, 2.308, 24.473], [3.593, 5.811, 24.474], [0.786, 5.808, 24.529], [10.138, 7.559, 24.109], [10.172, 2.602, 19.952], [9.308, 7.61, 20.345], [3.635, 7.555, 22.518], [4.853, 2.553, 20.469], [0.082, 0.435, 18.65], [8.883, 4.058, 22.526], [7.473, 5.81, 23.011], [6.032, 9.312, 24.531], [3.75, 0.667, 20.464], [2.847, 0.68, 18.597], [4.151, 7.654, 16.461], [0.798, 5.501, 17.655], [4.534, 1.335, 15.304], [9.303, 1.377, 16.428], [8.853, 6.604, 16.36], [6.769, 3.736, 15.458], [10.054, 5.702, 20.091], [4.342, 8.359, 14.158], [3.979, 3.966, 16.029], [9.235, 3.856, 17.139], [1.259, 6.766, 13.794], [1.399, 9.294, 17.888], [7.861, 0.763, 18.783], [2.696, 6.202, 15.902], [3.008, 9.694, 16.275], [3.49, 10.355, 14.034], [6.155, 2.395, 13.825], [7.818, 7.486, 18.952]]}, "structure_after_r2SCAN": {"cell_angstrom": [10.5, 10.5, 30.0], "elements": "O O O Si O O Si O O Si Si Si O O Si Si O Si O Si O Si Si Si O O Si O Si O O O Si Si O O Si O O Si O O Si O O O O O O O O O O Si O Si Si O O Si O O O O O O O O Si O O O O Hf Hf O O O O O O O O Hf Hf O O Hf O O O Hf O O O O Hf Hf O O O O Hf O Hf O O O Hf O Hf Hf O O O O O Hf Hf Hf O O O Hf Hf O O Hf O Hf O O O Hf O Hf O O O O Hf O Hf O Y Ba O Ba O O O O Ba O Ba Y O O O Y Y O", "tags": "011011110011110001000010000011011101011110111101000011001110011110001010212112212221211212111111112222111222212212111221122122111222221121122211111111111111111111", "positions_angstrom": [[9.99, 1.163, 5.665], [6.587, 1.506, 10.789], [6.184, 7.069, 12.865], [6.334, 0.602, 7.455], [9.996, 8.183, 9.628], [7.79, 5.146, 12.727], [8.496, 3.826, 12.096], [0.294, 9.095, 11.732], [8.33, 4.993, 8.158], [7.31, 4.896, 9.422], [0.029, 1.639, 9.516], [4.166, 8.862, 10.007], [8.217, 9.752, 10.985], [0.705, 2.652, 10.548], [10.016, 8.405, 8.046], [2.273, 7.023, 7.275], [2.165, 5.665, 6.377], [7.372, 6.499, 11.949], [5.89, 4.426, 8.742], [10.462, 2.546, 6.454], [2.137, 4.033, 8.447], [7.879, 7.685, 6.232], [3.783, 3.746, 11.718], [8.198, 4.75, 6.541], [9.816, 9.944, 7.545], [5.176, 10.099, 6.903], [4.969, 8.501, 7.125], [7.59, 0.715, 6.437], [9.158, 8.616, 16.423], [7.026, 6.211, 10.364], [8.616, 7.689, 7.67], [4.059, 2.346, 10.921], [0.911, 3.894, 11.515], [9.377, 8.628, 11.049], [2.608, 6.528, 8.8], [8.082, 3.906, 10.498], [9.007, 10.452, 6.22], [2.26, 3.656, 12.404], [3.702, 4.833, 10.514], [7.71, 0.554, 10.152], [2.281, 10.592, 12.083], [3.49, 7.952, 6.681], [4.572, 7.432, 12.83], [8.745, 7.431, 11.938], [8.997, 1.446, 9.911], [5.212, 0.753, 12.702], [8.546, 9.016, 5.468], [10.1, 4.118, 12.402], [6.987, 0.029, 8.82], [0.841, 7.789, 7.325], [8.214, 6.169, 5.698], [1.482, 3.083, 6.094], [4.539, 8.113, 11.349], [5.054, 1.095, 11.136], [6.249, 7.796, 6.387], [5.566, 3.624, 7.343], [2.427, 5.159, 9.588], [3.473, 6.307, 13.023], [0.843, 0.27, 9.729], [2.477, 4.132, 6.862], [10.492, 2.224, 8.037], [8.092, 2.518, 12.909], [4.603, 10.418, 10.137], [2.522, 8.91, 9.993], [4.876, 3.906, 12.864], [5.664, 2.043, 7.655], [4.088, 3.887, 6.714], [4.992, 8.235, 8.714], [1.535, 9.871, 10.883], [6.736, 4.058, 6.294], [1.145, 5.224, 10.598], [9.41, 3.754, 6.111], [3.332, 1.211, 21.973], [8.971, 1.188, 19.798], [1.92, 6.467, 22.458], [2.305, 4.422, 18.159], [4.967, 2.948, 17.104], [8.541, 2.969, 23.938], [8.543, 9.965, 23.939], [2.078, 6.473, 20.329], [0.805, 1.218, 22.173], [6.056, 4.719, 22.173], [0.483, 9.968, 23.985], [7.646, 5.382, 16.465], [9.837, 1.217, 23.565], [5.844, 6.493, 16.734], [5.359, 10.147, 16.528], [1.921, 9.967, 22.458], [6.866, 4.764, 18.409], [8.542, 6.469, 23.94], [9.912, 8.538, 17.92], [8.666, 4.741, 19.743], [7.443, 2.95, 20.338], [8.006, 9.751, 16.495], [7.291, 6.404, 20.385], [5.05, 0.871, 18.82], [6.103, 6.752, 18.772], [6.11, 2.796, 18.725], [8.584, 8.212, 21.981], [3.291, 9.965, 23.931], [8.585, 1.213, 21.982], [0.482, 2.968, 23.986], [4.082, 1.141, 16.759], [2.586, 9.99, 20.267], [3.289, 8.086, 19.81], [6.057, 1.22, 22.173], [3.331, 4.715, 21.975], [0.803, 4.717, 22.17], [4.584, 8.217, 23.56], [2.43, 8.283, 18.055], [7.172, 9.969, 22.466], [1.919, 2.969, 22.458], [7.463, 10.055, 20.165], [5.73, 2.968, 23.986], [4.436, 6.236, 19.655], [-0.04, 9.174, 15.593], [2.062, 2.873, 20.311], [4.584, 1.217, 23.558], [9.837, 4.717, 23.564], [0.928, 2.847, 18.177], [0.874, 3.014, 16.261], [0.806, 8.217, 22.172], [6.058, 8.219, 22.175], [3.163, 4.706, 19.899], [4.584, 4.717, 23.559], [5.731, 6.467, 23.987], [5.028, 8.549, 18.758], [6.646, 9.963, 18.106], [10.039, 9.996, 20.113], [7.171, 2.969, 22.465], [3.289, 2.966, 23.928], [3.291, 6.469, 23.93], [0.484, 6.466, 23.985], [9.836, 8.217, 23.564], [9.933, 3.145, 19.674], [8.989, 8.31, 19.87], [3.333, 8.213, 21.973], [4.577, 3.17, 19.953], [-0.258, 1.162, 18.062], [8.582, 4.716, 21.982], [7.172, 6.468, 22.467], [5.731, 9.97, 23.986], [3.42, 1.345, 19.945], [2.464, 1.374, 18.112], [4.007, 8.162, 16.315], [0.707, 6.323, 17.506], [4.162, 1.848, 14.891], [9.138, 1.958, 15.768], [8.78, 7.072, 15.955], [7.224, 3.837, 15.374], [9.763, 6.414, 19.742], [4.285, 8.542, 14.017], [3.43, 4.481, 15.308], [9.195, 4.573, 17.552], [1.122, 7.328, 13.71], [1.099, 9.959, 17.502], [7.553, 1.38, 18.194], [2.506, 6.777, 15.704], [2.758, 10.172, 15.943], [3.476, 10.557, 13.809], [6.113, 2.56, 13.877], [7.53, 8.128, 18.438]]}, "run_times": ["melt and quench of 2 cells with the learned potential PET-MAD, 64 runs (162 atoms): 2,029 to 4,530 s each on 4 vCPUs (AMD EPYC, Intel Xeon).", "r²SCAN relaxation, 128 runs (162 atoms): 105 to 1,453 s each on 16 vCPUs (AMD EPYC, Intel Xeon).", "HSE06 single point, 4 runs (162 atoms): 361 to 460 s each on 16 vCPUs (AMD EPYC)."]}